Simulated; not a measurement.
{"formula": "La4Ni3Ga", "space_group": "Pmm2", "property": "electric field gradients and quadrupole couplings", "method": {"name": "r²SCAN", "program": "our DFT code", "known_error": "In our tests on 74 crystals, 83 quadrupole couplings of various elements lay typically 10% from the measured ones, and within 25% four times in five, though small ones can be far off."}, "notes": ["The gradients are for atoms at rest. Vzz is the tensor's principal value of largest size. A coupling is the size of eQVzz/h, for the isotope's tabulated quadrupole moment Q (Stone, IAEA, INDC(NDS)-0833, 2021). A site's number counts its element's sites in the structure's order."], "caution": "Some of these results are doubtful; see the notes after them.", "structure": {"cell": {"a": 3.891, "b": 4.477, "c": 11.124}, "sites": [["La", "1a", 0, 0, 0], ["La", "1b", 0, 0.5, 0.2907], ["La", "1c", 0.5, 0, 0.512], ["La", "1d", 0.5, 0.5, 0.763], ["Ni", "1a", 0, 0, 0.7026], ["Ni", "1b", 0, 0.5, 0.569], ["Ni", "1c", 0.5, 0, 0.1975], ["Ga", "1d", 0.5, 0.5, 0.0778]], "relaxed_in": "r²SCAN", "starting_structure": "a calculated one from the Alexandria database"}, "values": {"sites": {"La1": {"Vzz_1e21_V_per_m2": -6.54, "asymmetry": 0.6, "isotope": "139La", "quadrupole_coupling_size_MHz": 32.6, "highest_NQR_line_MHz": 6.72}, "La2": {"Vzz_1e21_V_per_m2": 5.41, "asymmetry": 0.62, "isotope": "139La", "quadrupole_coupling_size_MHz": 27.0, "highest_NQR_line_MHz": 5.55}, "La3": {"Vzz_1e21_V_per_m2": 4.69, "asymmetry": 0.01, "isotope": "139La", "quadrupole_coupling_size_MHz": 23.4, "highest_NQR_line_MHz": 5.01}, "La4": {"Vzz_1e21_V_per_m2": -3.55, "asymmetry": 0.31, "isotope": "139La", "quadrupole_coupling_size_MHz": 17.7, "highest_NQR_line_MHz": 3.75}, "Ni1": {"Vzz_1e21_V_per_m2": 3.72, "asymmetry": 0.58, "isotope": "61Ni", "quadrupole_coupling_size_MHz": 14.6, "highest_NQR_line_MHz": 7.69}, "Ni2": {"Vzz_1e21_V_per_m2": -3.7, "asymmetry": 0.74, "isotope": "61Ni", "quadrupole_coupling_size_MHz": 14.5, "highest_NQR_line_MHz": 7.87}, "Ni3": {"Vzz_1e21_V_per_m2": 5.07, "asymmetry": 0.66, "isotope": "61Ni", "quadrupole_coupling_size_MHz": 19.9, "highest_NQR_line_MHz": 10.6}, "Ga": {"Vzz_1e21_V_per_m2": 6.35, "asymmetry": 0.16, "Vzz_axis": "along a", "isotope": "69Ga", "quadrupole_coupling_size_MHz": 26.3, "highest_NQR_line_MHz": 13.2}}}, "ground_state": {"method": "r²SCAN", "program": "our DFT code", "energy_above_hull_meV_per_atom": 34, "magnetic_order": "none"}, "notes_on_the_results": {"notes": ["By Löwdin's projections, Ga's p orbital along the axis of Vzz holds 0.68 electrons, and the two across it 0.86 each on average. These counts move charge from anions to cations, so they compare only between sites with like neighbours, and to about 0.03 electron. In our tests an imbalance of under 0.2 electron followed the gradient poorly.", "The gradient at Ni1, Ni2 and Ni3 is less sure than the known error says. In our repeats of gradients over 0.3 × 10²¹ V/m² that passed our other checks, our DFT code's and VASP's sizes differed by over a quarter at 17 of 48 sites of Ni and 12 of 44 of Ir, against 4% of all others.", "At La1, La2, La3, La4, Ni1, Ni2 and Ni3, a coarser mesh of k-points may change the gradient by up to a quarter, or by 0.04 × 10²¹ V/m² where it is small.", "The remaining notes are on the crystal's structure and ground state.", "Started from a learned potential's guess instead, DFT relaxes the crystal into another form, with space group Pmm2 and 23.83 Å³ per atom, which is 12 meV per atom lower, and which the energy above the hull doesn't count."]}, "run_times": {"this_property": ["Our DFT code, r²SCAN single point with electric field gradients, 2 runs (8 atoms): 31 s (960 k-points) and 56 s (1,950 k-points) on 16 vCPUs (AMD EPYC).", "Our DFT code, r²SCAN single point (8 atoms, 432 k-points): 73 s on 4 vCPUs (AMD EPYC).", "Together these used 28 vCPU-minutes."]}}